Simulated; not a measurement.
{"formula": "Ag2S", "space_group": "P2_12_12_1", "property": "Bader charges", "method": {"name": "r²SCAN, with Bader's analysis of the density", "program": "our DFT code", "known_error": "In our tests on over 100 crystals, our DFT code's and VASP's mean charges of an element differed by 0.01 e in the median, and by about 0.3 e at most, in perchlorates, where our DFT code's match a calculation with all the electrons."}, "notes": ["A Bader charge is not an oxidation state: in a salt it's usually smaller, and in an alloy it also counts how the atoms share the space.", "Our own script averages the atoms' charges, and gives any maximum of the density on a bond between two like atoms of a non-metal or metalloid to those atoms.", "Electrons between the atoms, as in an electride, count as an atom's unless the density has a maximum there.", "The remaining notes are on the crystal's structure and ground state.", "A real form can lie above another if it is made at high pressure or temperature. DFT can also misrank two forms, as r²SCAN puts rutile above anatase, and hcp Co above bcc.", "r²SCAN puts Cu's and Ag's filled d levels too high, so such a compound's gap is typically 0.6 to 1.1 eV too narrow, and can close."], "structure": {"cell": {"a": 4.327, "b": 6.922, "c": 7.329}, "sites": [["Ag", "4a", 0.0104, 0.2264, 0.3576], ["Ag", "4a", 0.1538, 0.6115, 0.5451], ["S", "4a", 0.122, 0.9961, 0.6562]], "relaxed_in": "r²SCAN", "starting_structure": "a calculated one from the Materials Project"}, "values": {"mean_charges_e": {"Ag": 0.37, "S": -0.74}, "mean_basin_volumes_Å3": {"Ag": 17.4, "S": 20.0}}, "ground_state": {"method": "r²SCAN", "program": "our DFT code", "energy_above_hull_meV_per_atom": 21, "magnetic_order": "none"}, "notes_on_the_results": {"notes": ["The remaining notes are on the crystal's structure and ground state.", "The crystal lies 21 meV per atom above another structure of this formula, one from the Materials Project in space group Cmcm."]}, "run_times": {"this_property": ["Our DFT code, r²SCAN single point with Bader charges (12 atoms, 400 k-points): 86 s on 4 vCPUs (Intel Xeon)."]}}